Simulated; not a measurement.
{"formula": "Cs3TlCl6", "space_group": "P2_1/c", "property": "orbital make-up of the electronic states", "method": {"name": "r²SCAN+rVV10, with Löwdin's projections of the states", "program": "our DFT code", "known_error": "In our tests on 61 crystals, our DFT code and VASP agreed within 0.05 eV on a centre and 1 point on a share nine times in ten, but another choice of orbitals often changes a share by 10 to 60% of itself, and typically moves a centre by 0.1 eV, or by 0.3 for an early metal's d and 0.7 for a metal's p."}, "notes": ["Our DFT code projects the states on free atoms' orbitals, made orthogonal by Löwdin's method, and our own script averages over energy, so counts and shares are approximate.", "A shell's centre is the mean energy of the middle 80% of its filled states, over all its element's atoms, and its marks are the means around their 10% and 90% points. Its count includes its share of the bonds, so a formally empty shell has one too.", "Energies are from the valence-band top, and states are counted down to −17 eV. A shell may have gaps between its marks, so its centre is a mean and needn't be a level. Weight in a distant band can pull a mark far out, and the centre too.", "The shares of the highest filled and the lowest empty state are means over any states that are degenerate with them. Those within 0.3 eV can differ, since a flatter band nearby can outweigh that state.", "The rest of the states lies in shells that aren't named, such as most elements' outer s, or in no orbital, as between the atoms. Most metals' empty p shells aren't projected on, so their neighbours' counts and shares take in part of that weight.", "The empty d shell of Cs isn't projected on, so the other atoms' shares take in part of that weight.", "These states are calculated without spin–orbit coupling, which would split Cs 5p and Tl 6p.", "The remaining notes are on the crystal's structure and ground state.", "The gap of a halide in r²SCAN+rVV10 is typically 25 to 35% too narrow, by our tests."], "structure": {"cell": {"a": 7.572, "b": 8.457, "c": 13.703, "beta": 124.04}, "sites": [["Cs", "2a", 0, 0, 0], ["Cs", "4e", 0.2872, 0.0798, 0.7539], ["Tl", "2d", 0.5, 0, 0.5], ["Cl", "4e", 0.1871, 0.0314, 0.2814], ["Cl", "4e", 0.2509, 0.6559, 0.0401], ["Cl", "4e", 0.4017, 0.2305, 0.053]], "relaxed_in": "r²SCAN+rVV10", "starting_structure": "a calculated one from the Alexandria database"}, "values": {"filled_shells": {"Cs 5p": {"electrons_per_atom": 6.0, "centre_eV": -5.83, "lower_mark_eV": -6.0, "upper_mark_eV": -5.6}, "Tl 6s": {"electrons_per_atom": 1.0, "centre_eV": -5.27, "lower_mark_eV": -12.4, "upper_mark_eV": -4.5}, "Tl 6p": {"electrons_per_atom": 1.3, "centre_eV": null, "lower_mark_eV": null, "upper_mark_eV": -1.8}, "Cl 3p": {"electrons_per_atom": 5.6, "centre_eV": -0.69, "lower_mark_eV": -2.4, "upper_mark_eV": -0.1}}, "shares_within_0.3_eV_of_the_valence_band_top_percent": {"Cl 3p": 97, "the rest": 3}, "shares_within_0.3_eV_of_the_conduction_band_bottom_percent": {"Cl 3p": 47, "Tl 6s": 44, "the rest": 9}, "shares_of_the_highest_filled_state_percent": {"Cl 3p": 97, "the rest": 3}, "shares_of_the_lowest_empty_state_percent": {"Cl 3p": 41, "Tl 6s": 40, "the rest": 19}}, "ground_state": {"method": "r²SCAN+rVV10", "program": "our DFT code", "energy_above_hull_meV_per_atom": 41, "magnetic_order": "none"}, "notes_on_the_results": {"notes": ["Part of Tl 6p lies far down, among the s bands, which pull its lower mark down to −13.2 eV, and can pull its centre too, which comes out at −6.29 eV, so neither is given as a value.", "The highest energy at which Cs 5p holds most of the states is −5.68 eV, and the next band begins 0.95 eV above that.", "The remaining notes are on the crystal's structure and ground state.", "The crystal lies 41 meV per atom above another structure of this formula, one built by analogy with a form of Cs₃HoCl₆, in space group Pbcm."]}, "run_times": {"this_property": ["Our DFT code, r²SCAN+rVV10 single point with density of states (20 atoms, 36 k-points, 280-point k-mesh for the density of states): 1.8 min on 16 vCPUs (Intel Xeon)."]}}